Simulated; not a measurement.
{"subject": "A step of wet etching: the Sn–O bond of Sn(OH)F₂–OSn(OH)₃, attacked in water by HCl, with 3 further water molecules", "context": "The cluster is a free molecule that stands for one site of SnO₂, with no lattice to hold it. A metal starts with at most four neighbours here, fewer than it has in many solids, and so may react far more easily than its film. Its levels include its uptake of water, which is taken to be fast, so they aren't like for like with a nonmetal's. It can take up only the case's own few waters, which it shares with any second metal, so it may still have too few. The etchant is met in hydrochloric acid and the SC-2 clean. Clusters and etchants are crossed systematically, so this needn't be a workable etch, and one step's rate isn't a film's etch rate.", "cluster_smiles": "[OH][Sn]([OH])([OH])[O:2][Sn:1]([OH])([F])[F]", "etchant_smiles": "[ClH:3]", "numbered_atoms": "1 is the centre, 2 leaves it, and 3 or an atom like it attacks. Protons on N, O, S and halogens are free to move, so the names are of the starting forms.", "total_charge": 0, "method": {"search": "A learned potential (OrbMol-v2), with a correction for the solvent that we fitted to DFT, searched at random for the complexes, intermediates and saddles, with protons passing directly or by way of the other molecules. It kept only paths on which the named etchant breaks the named bond, though a water may bind the centre too, and which leave the cluster's other bonds whole. So an attack by another of the molecules, on another bond or on a capping group may be faster. It also left out structures with a further bridge to a metal, which can be much lower. Most of that search ran on a quicker network that we taught to copy the potential, which then refined the lowest. A second search tried more of the waters on each metal, and other ways of sharing them and their protons, at the minima and saddles of the likelier paths, and a third did so again at those that then seemed to decide the barrier. DFT converged those that seemed clearly lower, and ωB97M-V chose among them. B3LYP-D4 binds each of a metal's ligands about 10 kJ/mol more weakly than ωB97M-V. That, and its liking for H₃O⁺, were then allowed for in choosing those forms, the paths and the side wells. All structures are closed shells, so no path by way of radicals, or of the solid's own electrons and holes, was searched.", "structures_and_vibrations": "B3LYP-D4 in PySCF, in a C-PCM continuum of water with SMD's radii (but at least 2 Å for metals), then converged the lowest candidates, followed each saddle downhill to both its ends by relaxations in short steps, and gave the vibrations, by differences of its forces. Its basis is def2-SVP on H to F, and def2-TZVP on heavier atoms without the main groups' f functions, with diffuse functions on N, chalcogens and halogens. Every structure, vibration and energy here is from DFT or beyond. ", "energies": "Final energies are single points by PySCF, in the def2-TZVPD basis with density fitting, in SMD's continuum of water at 25 °C, with SMD18's radii for Br and I and at least 2 Å for each metal. Elements past Kr have def2's scalar-relativistic core potentials, and there is no other relativity, no spin–orbit coupling and no counterpoise correction. The second continuum is C-PCM, with 1.2 times the van der Waals radii (1.32 Å for H, and at least 2.4 Å for metals) and no surface tensions. The values in a vacuum are on the same structures. There most ions with two or more negative charges don't bind their last electrons, which only the basis holds in. CCSD(T) is a composite estimate of its basis limit in a vacuum, with ωB97M-V's solvation energy added: Hartree–Fock in quadruple zeta, MP2's correlation extrapolated from triple and quadruple zeta (both by PySCF), and Psi4's DLPNO-CCSD(T) less its local MP2 in triple zeta, with its normal cut-offs, but for a tight one on pairs and looser ones on triples. The bases are jun-cc-pV(n+d)Z for H, B to F and Al to Cl, cc-pwCVnZ for the d block, and aug-cc-pwCVnZ less its highest diffuse shell for the heavier p block, with core potentials from Cu on. The d block's outer cores and the heavier p block's d shells are correlated, and other cores are frozen. On 14 small reactions of ours, the local approximation was 0.014 eV (0.6% of their mean size) from canonical CCSD(T) on average, and at most 0.04 eV (3%), and bound every complex a little too weakly.", "charges_and_bond_orders": "Charges, Wiberg's bond orders (both in intrinsic atomic orbitals) and frontier levels are ωB97M-V's in SMD. Atoms are numbered by their lines in that point's own structure, and angles are in degrees.", "free_energies": "A free energy adds to each method's energy the zero-point and thermal terms of a rigid rotor and harmonic oscillator, with Grimme's free-rotor entropy for soft modes, at 1 mol/L. Each state is the lowest arrangement that was found for it, with no symmetry number or entropy of conformers, so values are for one bond. Changes of conformer and of hydrogen bonds, the moves of protons away from an intermediate's centre or within the reactants' and products' complexes, and a metal's uptake of water are all taken to be fast.", "barriers_and_rates": "The barrier is the largest rise in free energy along the path, from the separate reactants, their complex, or any intermediate that is reached before that rise's top. B3LYP-D4, with estimated thermal terms, judges which minima off the path are so reached. But where such a minimum seemed deep enough to raise the barrier, and its way in lay within about 30 kJ/mol of that top, ωB97M-V at 25 °C settles it for all methods. Every method's barrier is along the path that is lowest by ωB97M-V, which needn't be its own lowest. Rates are Eyring's, with no tunnelling or recrossing. The continuum is that of pure water at 25 °C at every temperature, which is a rough stand-in for a hot or concentrated bath, and its own entropy is counted in the energy. Bringing molecules together costs a gas's entropy here, so a barrier from the separate reactants probably grows too fast with temperature, by roughly 15 kJ/mol in 100 K, and these rates give no reliable activation energy."}, "known_errors": "These calculations missed their check against measurements, in every method. On 31 measured rates of molecules in water, ωB97M-V's barriers are 13 kJ/mol (17%) off on average, which is over a hundredfold in rate. It orders 49 of 53 clearly different pairs of molecules' rates rightly, but its differences are about as far off as the measured ones are large. Against 19 etch rates of Si, Ge and their compounds, each taken as one site's barrier, it's 27 kJ/mol (30%) off, and orders only 16 of 21 clear pairs rightly, so it doesn't predict selectivities. Its 22 activation energies are 30 kJ/mol (51%) too low on average. No molecule tested an oxidation, fluoride's attack on Si, or any bond of Si or Ge but Si–O, and nothing tested HfO₂, ZrO₂, a low-k film or any III–V compound but AlN. For metals, ωB97M-V's barriers are 15 kJ/mol (29%) too low on average for eight exchanges on dissolved Al and Ga. Against nine etch rates of metals' oxides they are 44 (54%) too low, and order only 8 of 14 clear pairs rightly. In our own tests, three new searches in place of the one, with an earlier and less thorough way of following them up, moved 102 barriers by 4 kJ/mol (6%) on average, 13 of them by over 10, and by at most 26. Converging and vibrating the structures again in a triple-zeta basis on every atom moved 21 smaller cases' barriers by 1.2 kJ/mol (1.4%) on average, and by at most 4. The forces leave out the grid's response. Adding it, on a finer grid, moved 34 structures' free energies by 0.3 kJ/mol on average (0.4% of a typical barrier), and by at most 3.", "separate_reactants": {"about": "The zero of every level is the cluster alone at 1 mol/L, and the etchant together with its waters at 1 mol/L, each in the continuum. That leaves out the coming together of Cl⁻ and H₃O⁺ from a dilute bath, whose free energy is +22 kJ/mol by ωB97M-V at 1 mol/L, from three waters round each. Its metal has taken up no more water there, so the other levels include any that it then binds.", "cluster": {"centre": "Sn6", "centre's_charge": 2.15, "centre's_neighbours": [{"atoms": "Sn6–O5", "group": "O(Sn), which leaves", "length_ang": 1.95, "bond_order": 0.75, "charge": -1.01, "hydrogen_bonds_accepted": 0}, {"atoms": "Sn6–O7", "group": "OH", "length_ang": 1.96, "bond_order": 0.76, "charge": -0.9, "hydrogen_bonds_accepted": 0, "angle_from_the_leaving_atom": 114}, {"atoms": "Sn6–F8", "group": "F", "length_ang": 1.946, "bond_order": 0.57, "charge": -0.62, "hydrogen_bonds_accepted": 0, "angle_from_the_leaving_atom": 110}, {"atoms": "Sn6–F9", "group": "F", "length_ang": 1.945, "bond_order": 0.58, "charge": -0.62, "hydrogen_bonds_accepted": 0, "angle_from_the_leaving_atom": 110}], "highest_filled_eV": -11.677, "lowest_empty_eV": -0.953}, "etchant_with_its_waters": {"molecules": "Cl⁻ + H₃O⁺ + 2 H₂O", "highest_filled_eV": -9.665}}, "mechanism": "binding first: the metal takes a new group, beside its waters or in place of one, and the bond breaks afterwards", "lowest_path_found": [{"point": "the reactants' complex", "molecules": "Sn₂H₁₁O₈F₂⁺ + Cl⁻", "free_energy_at_25_C_kJ_per_mol": {"ωB97M-V": -124.0, "PBE0-D3(BJ)": -105.6, "r²SCAN-D4": -124.0, "LC-ωPBE-D3(BJ)": -120.5, "ωB97M-V in C-PCM": -130.6}, "energy_without_thermal_terms_by_ωB97M-V_kJ_per_mol": -196.3, "centre": "Sn6", "centre's_charge": 2.07, "centre's_neighbours": [{"atoms": "Sn6–O5", "group": "OH(Sn), which leaves", "length_ang": 2.103, "bond_order": 0.43, "charge": -0.84, "hydrogen_bonds_accepted": 0}, {"atoms": "Sn6–O7", "group": "OH₂", "length_ang": 2.164, "bond_order": 0.36, "charge": -0.72, "hydrogen_bonds_accepted": 0, "angle_from_the_leaving_atom": 85}, {"atoms": "Sn6–F8", "group": "F", "length_ang": 1.989, "bond_order": 0.49, "charge": -0.66, "hydrogen_bonds_accepted": 0, "angle_from_the_leaving_atom": 90}, {"atoms": "Sn6–F9", "group": "F", "length_ang": 1.988, "bond_order": 0.49, "charge": -0.67, "hydrogen_bonds_accepted": 0, "angle_from_the_leaving_atom": 88}, {"atoms": "Sn6–O11", "group": "OH", "length_ang": 1.995, "bond_order": 0.66, "charge": -0.94, "hydrogen_bonds_accepted": 0, "angle_from_the_leaving_atom": 169}, {"atoms": "Sn6–O13", "group": "OH₂", "length_ang": 2.177, "bond_order": 0.35, "charge": -0.72, "hydrogen_bonds_accepted": 0, "angle_from_the_leaving_atom": 84}]}, {"point": "saddle 1", "what": "Between the two ends of its descents, Sn6–Cl10 forms.", "unstable_mode_per_cm": "77i", "that_mode_mostly_changes": ["Sn6–Cl10"], "free_energy_at_25_C_kJ_per_mol": {"ωB97M-V": -102.3, "PBE0-D3(BJ)": -80.1, "r²SCAN-D4": -101.9, "LC-ωPBE-D3(BJ)": -95.4, "ωB97M-V in C-PCM": -112.5}, "energy_without_thermal_terms_by_ωB97M-V_kJ_per_mol": -180.4, "centre": "Sn6", "centre's_charge": 2.05, "centre's_neighbours": [{"atoms": "Sn6–O5", "group": "OH(Sn), which leaves", "length_ang": 2.113, "bond_order": 0.4, "charge": -0.85, "hydrogen_bonds_accepted": 0}, {"atoms": "Sn6–O7", "group": "OH", "length_ang": 2.01, "bond_order": 0.61, "charge": -0.87, "hydrogen_bonds_accepted": 1, "angle_from_the_leaving_atom": 93}, {"atoms": "Sn6–F8", "group": "F", "length_ang": 1.991, "bond_order": 0.51, "charge": -0.65, "hydrogen_bonds_accepted": 0, "angle_from_the_leaving_atom": 173}, {"atoms": "Sn6–F9", "group": "F", "length_ang": 1.967, "bond_order": 0.54, "charge": -0.63, "hydrogen_bonds_accepted": 0, "angle_from_the_leaving_atom": 85}, {"atoms": "Sn6–Cl10", "group": "Cl", "length_ang": 3.369, "bond_order": 0.13, "charge": -0.74, "hydrogen_bonds_accepted": 2, "angle_from_the_leaving_atom": 69}, {"atoms": "Sn6–O13", "group": "OH", "length_ang": 2.005, "bond_order": 0.61, "charge": -0.88, "hydrogen_bonds_accepted": 1, "angle_from_the_leaving_atom": 84}]}, {"point": "intermediate 1", "what": "an intermediate with the bond whole, and a new group other than water on the metal", "molecules": "Sn₂H₁₁O₈ClF₂", "free_energy_at_25_C_kJ_per_mol": {"ωB97M-V": -184.0, "PBE0-D3(BJ)": -159.2, "r²SCAN-D4": -184.4, "LC-ωPBE-D3(BJ)": -179.3, "ωB97M-V in C-PCM": -199.0}, "energy_without_thermal_terms_by_ωB97M-V_kJ_per_mol": -253.0, "centre": "Sn6", "centre's_charge": 1.92, "centre's_neighbours": [{"atoms": "Sn6–O5", "group": "OH(Sn), which leaves", "length_ang": 2.117, "bond_order": 0.41, "charge": -0.85, "hydrogen_bonds_accepted": 0}, {"atoms": "Sn6–O7", "group": "OH₂", "length_ang": 2.181, "bond_order": 0.35, "charge": -0.73, "hydrogen_bonds_accepted": 0, "angle_from_the_leaving_atom": 86}, {"atoms": "Sn6–F8", "group": "F", "length_ang": 2.002, "bond_order": 0.47, "charge": -0.67, "hydrogen_bonds_accepted": 0, "angle_from_the_leaving_atom": 172}, {"atoms": "Sn6–F9", "group": "F", "length_ang": 2.001, "bond_order": 0.47, "charge": -0.67, "hydrogen_bonds_accepted": 0, "angle_from_the_leaving_atom": 88}, {"atoms": "Sn6–Cl10", "group": "Cl", "length_ang": 2.411, "bond_order": 0.69, "charge": -0.49, "hydrogen_bonds_accepted": 0, "angle_from_the_leaving_atom": 93}, {"atoms": "Sn6–O13", "group": "OH", "length_ang": 2.043, "bond_order": 0.53, "charge": -0.87, "hydrogen_bonds_accepted": 1, "angle_from_the_leaving_atom": 87}]}, {"point": "saddle 2", "what": "Between the two ends of its descents, Sn6–O5 breaks.", "unstable_mode_per_cm": "73i", "that_mode_mostly_changes": ["O5–Sn6"], "free_energy_at_25_C_kJ_per_mol": {"ωB97M-V": -127.0, "PBE0-D3(BJ)": -103.4, "r²SCAN-D4": -125.6, "LC-ωPBE-D3(BJ)": -118.9, "ωB97M-V in C-PCM": -136.2}, "energy_without_thermal_terms_by_ωB97M-V_kJ_per_mol": -196.0, "centre": "Sn6", "centre's_charge": 1.91, "centre's_neighbours": [{"atoms": "Sn6–O5", "group": "OH(Sn), which leaves", "length_ang": 3.181, "bond_order": 0.05, "charge": -0.93, "hydrogen_bonds_accepted": 0}, {"atoms": "Sn6–O7", "group": "OH", "length_ang": 1.996, "bond_order": 0.65, "charge": -0.9, "hydrogen_bonds_accepted": 1, "angle_from_the_leaving_atom": 61}, {"atoms": "Sn6–F8", "group": "F", "length_ang": 2.043, "bond_order": 0.4, "charge": -0.63, "hydrogen_bonds_accepted": 1, "angle_from_the_leaving_atom": 84}, {"atoms": "Sn6–F9", "group": "F", "length_ang": 2.012, "bond_order": 0.46, "charge": -0.67, "hydrogen_bonds_accepted": 0, "angle_from_the_leaving_atom": 87}, {"atoms": "Sn6–Cl10", "group": "Cl", "length_ang": 2.364, "bond_order": 0.77, "charge": -0.44, "hydrogen_bonds_accepted": 0, "angle_from_the_leaving_atom": 174}, {"atoms": "Sn6–O11", "group": "OH", "length_ang": 2.009, "bond_order": 0.61, "charge": -0.85, "hydrogen_bonds_accepted": 1, "angle_from_the_leaving_atom": 75}]}, {"point": "the products' complex", "molecules": "SnH₅O₃ClF₂ + SnH₆O₅", "free_energy_at_25_C_kJ_per_mol": {"ωB97M-V": -146.7, "PBE0-D3(BJ)": -130.9, "r²SCAN-D4": -149.7, "LC-ωPBE-D3(BJ)": -145.1, "ωB97M-V in C-PCM": -156.0}, "energy_without_thermal_terms_by_ωB97M-V_kJ_per_mol": -218.7, "centre": "Sn6", "centre's_charge": 1.94, "centre's_neighbours": [{"atoms": "Sn6–O5", "group": "OH(Sn), which leaves", "length_ang": 4.139, "bond_order": 0, "charge": -0.86, "hydrogen_bonds_accepted": 1}, {"atoms": "Sn6–O7", "group": "OH", "length_ang": 2.028, "bond_order": 0.55, "charge": -0.87, "hydrogen_bonds_accepted": 1}, {"atoms": "Sn6–F8", "group": "F", "length_ang": 1.996, "bond_order": 0.48, "charge": -0.67, "hydrogen_bonds_accepted": 0}, {"atoms": "Sn6–F9", "group": "F", "length_ang": 1.998, "bond_order": 0.48, "charge": -0.67, "hydrogen_bonds_accepted": 0}, {"atoms": "Sn6–Cl10", "group": "Cl", "length_ang": 2.407, "bond_order": 0.7, "charge": -0.49, "hydrogen_bonds_accepted": 0}, {"atoms": "Sn6–O11", "group": "OH₂", "length_ang": 2.16, "bond_order": 0.37, "charge": -0.73, "hydrogen_bonds_accepted": 0}, {"atoms": "Sn6–O13", "group": "OH₂", "length_ang": 2.171, "bond_order": 0.35, "charge": -0.72, "hydrogen_bonds_accepted": 0}]}], "barrier": {"at_25_C_kJ_per_mol": {"ωB97M-V": 57.0, "PBE0-D3(BJ)": 55.8, "r²SCAN-D4": 58.8, "LC-ωPBE-D3(BJ)": 60.4, "ωB97M-V in C-PCM": 62.8}, "range_over_the_methods_kJ_per_mol": 7.0, "that_range_as_percent_of_ωB97M-V's_barrier": 12, "by_ωB97M-V_it_runs": "from intermediate 1 to saddle 2", "its_parts_by_ωB97M-V_kJ_per_mol": {"energy_in_a_vacuum": 36.4, "the_continuum": 20.6, "zero_point_energy": -0.5, "thermal_enthalpy": -0.8, "minus_T_times_entropy": 1.3}, "the_same_rise_by_the_structures'_B3LYP-D4_kJ_per_mol": 61.2}, "rates": [{"celsius": 25, "barrier_by_ωB97M-V_kJ_per_mol": 57.0, "log10_of_the_rate_per_second_with_1_mol_per_L_of_etchant_with_its_parts_together": {"ωB97M-V": 2.8, "PBE0-D3(BJ)": 3.0, "r²SCAN-D4": 2.5, "LC-ωPBE-D3(BJ)": 2.2, "ωB97M-V in C-PCM": 1.8}}, {"celsius": 80, "barrier_by_ωB97M-V_kJ_per_mol": 57.5, "log10_of_the_rate_per_second_with_1_mol_per_L_of_etchant_with_its_parts_together": {"ωB97M-V": 4.4, "PBE0-D3(BJ)": 4.5, "r²SCAN-D4": 4.1, "LC-ωPBE-D3(BJ)": 3.9, "ωB97M-V in C-PCM": 3.5}}], "net_reaction": {"about": "That bond's reaction with the neutral reagent, between separate molecules in the continuum with no explicit water, each at 1 mol/L but for water, which is pure. Against eight measured equilibria, ωB97M-V's net reactions are 28 kJ/mol (109%) too favourable for the four in which HF replaces a borate's OH, and 6 (47%) off on average for the rest.", "smiles": "Cl + [OH][Sn]([OH])([OH])[O][Sn]([OH])([F])[F] >> [OH][Sn]([F])([F])[Cl] + [OH][Sn]([OH])([OH])[OH]", "free_energy_at_25_C_kJ_per_mol": {"ωB97M-V": -59.6, "PBE0-D3(BJ)": -62.8, "r²SCAN-D4": -58.5, "LC-ωPBE-D3(BJ)": -56.6, "CCSD(T)": -54.7, "ωB97M-V in C-PCM": -54.6}, "energy_without_thermal_terms_by_ωB97M-V_kJ_per_mol": -42.4}, "other_saddles_or_held_points": {"about": "These are the structures' own B3LYP-D4 energies, with no thermal terms, above the reactants' complex. None is on the paths above.", "list": [{"between": ["intermediate 1", "an intermediate with the bond whole, and a new group other than water on the metal"], "is_a_saddle": true, "energy_kJ_per_mol": 1.9, "changing_bonds_ang": ["O–H 1.47", "O–H 1.09", "O–H 1.06", "O–H 1.40"]}, {"between": ["the products' complex", "an intermediate with the bond whole, and a new group other than water on the metal"], "is_a_saddle": true, "energy_kJ_per_mol": 13.0, "changing_bonds_ang": ["O–Sn 2.83"]}, {"between": ["intermediate 1", "an intermediate with the bond whole, and a new group other than water on the metal"], "is_a_saddle": true, "energy_kJ_per_mol": 16.7, "changing_bonds_ang": ["O–H 1.25", "O–H 1.18"]}, {"between": ["the reactants' complex", "an intermediate with the bond whole, and a new group other than water on the metal"], "is_a_saddle": true, "energy_kJ_per_mol": 45.1, "changing_bonds_ang": ["O–H 1.04", "Sn–Cl 3.37", "O–H 1.49"]}]}, "starts_in_the_search": 12294, "series": ["M(OH)F₂–OM(OH)₃, in which what changes is the element M", "Sn(OH)F₂–OSn(OH)₃ with each etchant"], "structures_ang": {"the separate cluster": ["O -2.413 0.898 -1.633", "Sn -1.031 -0.276 -0.866", "O -1.092 -1.823 -2.082", "O -1.227 -0.654 1.080", "O 0.736 0.644 -0.894", "Sn 1.937 0.837 0.630", "O 1.206 0.173 2.323", "F 3.650 0.002 0.233", "F 2.520 2.685 0.798", "H -2.528 1.710 -1.109", "H -0.416 -2.485 -1.855", "H -1.660 -1.507 1.259", "H 0.316 -0.203 2.116"], "the reactants' complex": ["O -0.065 0.470 -3.428", "Sn -0.403 0.857 -1.300", "O -1.404 2.510 -1.673", "O -1.235 -0.941 -1.099", "O -0.699 1.142 0.773", "Sn -0.135 0.047 2.477", "O -0.801 -1.670 1.341", "F 0.492 1.727 3.338", "F -1.991 0.263 3.156", "Cl -0.410 -2.450 -3.707", "O 0.500 -1.263 3.842", "O 1.558 0.918 -0.910", "O 1.791 -0.078 1.470", "H -0.103 -0.524 -3.654", "H -1.488 2.656 -2.631", "H -1.031 -1.542 -1.860", "H -0.227 -2.453 1.410", "H -0.979 -1.502 0.350", "H 0.971 -0.813 4.563", "H 1.820 0.272 0.517", "H 2.107 0.577 -1.637", "H 2.190 -0.966 1.470", "H 0.761 0.827 -3.802", "H -1.220 1.934 0.992"], "saddle 1": ["O -0.281 2.075 1.364", "Sn 0.751 0.145 1.287", "O 1.378 -1.792 0.505", "O 2.543 0.771 1.904", "O -1.035 -0.425 0.362", "Sn -1.562 -0.783 -1.653", "O -0.488 0.781 -2.316", "F -2.270 -1.200 -3.467", "F -3.339 -1.218 -0.932", "Cl -2.580 2.278 -0.682", "O 1.427 0.923 -0.621", "O -0.029 -0.565 2.986", "O -0.269 -2.306 -1.488", "H -1.028 2.179 0.696", "H 2.321 -1.867 0.278", "H 2.685 0.533 2.835", "H -1.010 1.578 -2.064", "H 0.731 0.907 -1.372", "H 2.230 0.492 -0.962", "H 0.842 -2.078 -0.308", "H 0.492 -0.281 3.755", "H 0.009 -2.686 -2.337", "H 0.282 2.866 1.283", "H -1.803 -0.327 0.949"], "intermediate 1": ["O -0.891 -2.432 -1.406", "Sn -1.189 -0.568 -0.716", "O 0.136 0.410 -2.123", "O -2.844 -0.270 -1.826", "O 0.524 -0.780 0.552", "Sn 2.156 0.457 1.084", "O 0.687 2.051 1.328", "F 3.513 1.816 1.652", "F 1.780 0.029 3.003", "Cl 3.740 -1.347 0.862", "O -2.299 -1.467 1.015", "O -1.446 1.203 0.255", "O 2.240 1.020 -0.878", "H -0.044 -2.790 -1.095", "H 1.034 0.692 -1.678", "H -3.021 -1.036 -2.394", "H -0.221 1.786 0.912", "H -2.936 -0.869 1.445", "H -2.785 -2.286 0.812", "H 0.354 -0.125 -2.906", "H -1.956 1.835 -0.277", "H 2.477 1.957 -0.972", "H 0.519 2.294 2.254", "H 0.474 -1.583 1.097"], "saddle 2": ["O 1.684 2.250 1.494", "Sn 0.038 1.606 0.099", "O -1.181 2.850 1.091", "O -1.620 0.791 -1.047", "O 1.221 0.140 -0.564", "Sn -0.055 -2.772 -0.658", "O 1.500 -2.446 0.551", "F -1.192 -2.091 0.898", "F 1.134 -3.132 -2.240", "Cl -0.903 -4.972 -0.491", "O -1.265 -1.641 -1.795", "O 0.554 2.944 -1.313", "O -0.539 0.248 1.762", "H 1.386 2.593 2.355", "H -1.150 3.736 0.695", "H -2.493 0.867 -0.627", "H 2.323 -2.744 0.128", "H -0.974 -1.646 -2.722", "H -1.502 -0.182 -1.342", "H -1.242 0.606 2.331", "H 1.250 2.590 -1.890", "H -0.829 -0.666 1.476", "H 2.360 1.575 1.688", "H 1.496 -0.502 0.118"], "the products' complex": ["O -1.050 -0.472 -1.706", "Sn 0.815 0.650 -1.882", "O -0.026 1.925 -0.558", "O 0.343 0.599 -3.814", "O 1.525 -0.950 -0.880", "Sn -1.157 -0.833 2.270", "O -2.192 -0.461 0.566", "F 0.180 -1.041 3.736", "F -2.303 0.354 3.396", "Cl -2.326 -2.848 2.874", "O 0.172 -1.981 1.012", "O 2.560 1.623 -2.192", "O 0.022 0.936 1.827", "H -1.513 -0.454 -0.785", "H 0.460 2.767 -0.533", "H 1.026 1.050 -4.337", "H -2.760 0.321 0.659", "H 0.724 -1.520 0.271", "H 0.775 -2.579 1.485", "H -0.010 1.328 0.883", "H 3.033 1.779 -1.359", "H 0.957 0.890 2.089", "H -1.720 -0.241 -2.370", "H 2.463 -0.841 -0.651"]}, "run_times": ["search by a learned potential (OrbMol-v2) plus a model of solvation (24 atoms): 632 s on 32 vCPUs (AMD EPYC).", "convergence of saddles, with the descents to their ends, by B3LYP-D4 in C-PCM water, in PySCF, 8 runs (24 atoms): 408 to 1,060 s each on 16 vCPUs (AMD EPYC, Intel Xeon).", "relaxation of the lowest candidates by B3LYP-D4 in C-PCM water, in PySCF, 3 runs (24 atoms): 441 to 848 s each on 16 vCPUs (AMD EPYC, Intel Xeon).", "search by a learned potential (OrbMol-v2) plus a model of solvation, 6 runs (11 to 24 atoms): 67 to 1,783 s each on 16 vCPUs (AMD EPYC, Intel Xeon).", "vibrations by B3LYP-D4 in C-PCM water, in PySCF, 5 runs (24 atoms): 528 to 908 s each on 32 vCPUs (AMD EPYC, Intel Xeon).", "def2-TZVPD single points in PySCF, in four functionals in SMD water, and in ωB97M-V also in C-PCM and a vacuum, 9 runs (24 atoms): 735 to 962 s each on 8 vCPUs (AMD EPYC, Intel Xeon).", "relaxation of the lowest candidates by B3LYP-D4 in C-PCM water, in PySCF (13 atoms): 306 s on 8 vCPUs (AMD EPYC).", "vibrations by B3LYP-D4 in C-PCM water, in PySCF (13 atoms): 202 s on 16 vCPUs (AMD EPYC).", "relaxation of the lowest candidates by B3LYP-D4 in C-PCM water, in PySCF, 4 runs (2 to 11 atoms): 16 to 324 s each on 4 vCPUs (AMD EPYC, Intel Xeon).", "vibrations by B3LYP-D4 in C-PCM water, in PySCF, 4 runs (2 to 11 atoms): 7 to 170 s each on 4 vCPUs (AMD EPYC, Intel Xeon).", "search by a learned potential (OrbMol-v2) plus a model of solvation, 3 runs (2 to 9 atoms): 9 to 143 s each on 4 vCPUs (AMD EPYC, Intel Xeon).", "def2-TZVPD single points in PySCF, in four functionals in SMD water, and in ωB97M-V also in C-PCM and a vacuum, 5 runs (2 to 13 atoms): 9 to 385 s each on 4 vCPUs (AMD EPYC)."]}